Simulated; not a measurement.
{"formula": "Ba2FeScO5", "space_group": "Cmc2_1", "property": "electric field gradients and quadrupole couplings", "method": {"name": "r²SCAN+U (U = 2.5 eV on Fe)", "program": "dft", "known_error": "In our tests on 74 crystals, none a known magnet or with a U, 83 quadrupole couplings lay typically 10% from the measured ones, but small ones can be far off, and in four salts with nearly degenerate d orbitals Fe's Mössbauer splittings were mostly 1.6 to 3 times too large."}, "notes": ["The gradients are for atoms at rest. Vzz is the tensor's principal value of largest size. A coupling is the size of eQVzz/h, for the isotope's tabulated quadrupole moment Q (Stone, IAEA, INDC(NDS)-0833, 2021). A site's number counts its element's sites in the structure's order.", "The gradients are those of the magnetic state, whose order, uneven filling of the orbitals or slight distortion can give a site a gradient or an asymmetry that the structure's symmetry forbids. Where it makes a site's atoms differ, the largest is given. An NQR line leaves out the hyperfine field of that order, which would split it.", "The remaining notes are on the crystal's structure and ground state.", "In our tests on oxides, the gap in r²SCAN with a U missed measured ones by 0.5 eV on average, and was about as often too wide as too narrow.", "r²SCAN+U can choose the wrong magnetic order, or give one to a crystal that really has none."], "caution": "Some of these results are doubtful; see the notes after them.", "structure": {"cell": {"a": 3.41, "b": 15.063, "c": 10.942}, "sites": [["Ba", "4a", 0, 0.1125, 0], ["Ba", "4a", 0, 0.1338, 0.3665], ["Fe", "4a", 0, 0.4422, 0.2329], ["Sc", "4a", 0, 0.2118, 0.6563], ["O", "4a", 0, 0.0541, 0.6538], ["O", "4a", 0, 0.2891, 0.0378], ["O", "4a", 0, 0.3198, 0.2857], ["O", "4a", 0, 0.3406, 0.6777], ["O", "4a", 0, 0.499, 0.3814]], "relaxed_in": "r²SCAN+U (U = 2.5 eV on Fe)", "starting_structure": "a calculated one from the Alexandria database"}, "values": {"sites": {"Ba1": {"Vzz_1e21_V_per_m2": -20.5, "asymmetry": 0.3, "isotope": "137Ba", "quadrupole_coupling_size_MHz": 117, "highest_NQR_line_MHz": 59.3}, "Ba2": {"Vzz_1e21_V_per_m2": 2.44, "asymmetry": 0.66, "isotope": "137Ba", "quadrupole_coupling_size_MHz": 13.9, "highest_NQR_line_MHz": 7.45}, "Fe": {"Vzz_1e21_V_per_m2": 6.12, "asymmetry": 0.22}, "Sc": {"Vzz_1e21_V_per_m2": 3.95, "asymmetry": 0.04, "Vzz_axis": "along c", "isotope": "45Sc", "quadrupole_coupling_size_MHz": 21.0, "highest_NQR_line_MHz": 4.5}, "O1": {"Vzz_1e21_V_per_m2": 3.4, "asymmetry": 0.19, "isotope": "17O", "quadrupole_coupling_size_MHz": 2.1, "highest_NQR_line_MHz": 0.626}, "O2": {"Vzz_1e21_V_per_m2": 1.79, "asymmetry": 0.68, "isotope": "17O", "quadrupole_coupling_size_MHz": 1.11, "highest_NQR_line_MHz": 0.309}, "O3": {"Vzz_1e21_V_per_m2": -2.44, "asymmetry": 0.99, "isotope": "17O", "quadrupole_coupling_size_MHz": 1.51, "highest_NQR_line_MHz": 0.401}, "O4": {"Vzz_1e21_V_per_m2": 1.36, "asymmetry": 0.3, "isotope": "17O", "quadrupole_coupling_size_MHz": 0.839, "highest_NQR_line_MHz": 0.247}, "O5": {"Vzz_1e21_V_per_m2": 3.23, "asymmetry": 0.12, "isotope": "17O", "quadrupole_coupling_size_MHz": 2.0, "highest_NQR_line_MHz": 0.597}}}, "ground_state": {"method": "r²SCAN+U", "program": "dft", "energy_above_hull_meV_per_atom": 93, "magnetic_order": "antiferromagnetic"}, "notes_on_the_results": {"notes": ["Among the atoms of Sc, Vzz lies along 2 different directions.", "Where the asymmetry is near 1, Vzz's sign and axis say little.", "The remaining notes are on the crystal's structure and ground state.", "The crystal lies 93 meV per atom above another structure of this formula, one built by analogy with a form of Ba₂YFeO₅, in space group P2_1/m."]}, "run_times": {"this_property": ["r²SCAN+U single point with electric field gradients (36 atoms, 72 k-points, spin-polarised): 74 s on 16 vCPUs (AMD EPYC)."]}}